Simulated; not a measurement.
{"formula": "Fr2PmAgBr6", "space_group": "Fm-3m", "property": "refractive index and optical absorption", "method": {"name": "r²SCAN+rVV10 by independent particles, moved to HSE06's gap, without excitons, local fields, phonons or spin–orbit coupling", "program": "our DFT code", "known_error": "We have no test with 4f electrons held in the core, and in our tests on 54 other crystals with direct gaps over 1.2 eV, it missed the refractive index measured below the gap by 3% on average."}, "notes": ["The 4f electrons of Pm are held in the core, so every transition from or to them is missing, and the real crystal can absorb light below these onsets.", "The onsets rest on HSE06's gap, which is too narrow in such halides, and leave out excitons, which lower a real edge and so take back part of that error. In our tests on five, that gap lay from 1.5 eV under the measured edge of absorption to 0.3 above it.", "The remaining notes are on the crystal's structure and ground state.", "Nearly all the compounds of Fr from which the hull is built are copies of like elements' compounds, so a missing competing phase is likelier than usual.", "Pm is calculated as trivalent, with its 4f electrons held in the core, so their moment and levels are left out. Its PAW file is pslibrary's, regenerated with an added f projector that was set by agreement with VASP.", "r²SCAN+rVV10 puts Cu's and Ag's filled d levels too high, so such a compound's gap is typically 1 to 2 eV too narrow, and can close.", "The ground state's values with spin–orbit coupling are our DFT code's without it, plus the changes that VASP finds in r²SCAN, since our DFT code can't add it with our PAW files that hold 4f electrons in the core."], "caution": "Some of these results are doubtful; see the notes after them.", "structure": {"cell": {"a": 11.318}, "sites": [["Fr", "8c", 0.25, 0.25, 0.25], ["Ag", "4a", 0, 0, 0], ["Pm", "4b", 0.5, 0.5, 0.5], ["Br", "24e", 0.2488, 0, 0]], "relaxed_in": "r²SCAN+rVV10", "starting_structure": "a guess, made by putting other elements into another crystal's structure, with its cell estimated from like compounds, by learned potentials and a fit to DFT's volumes"}, "values": {"refractive_index_at_long_wavelengths": 1.86, "electronic_permittivity": 3.45, "refractive_index_at_589_nm": 1.9, "abbe_number": 28, "onset_of_direct_absorption_at_1_per_μm_eV": 4.85, "onset_above_band_gap_eV": 0.32, "onset_of_direct_absorption_at_10_per_μm_eV": 4.95, "direct_absorption_at_589_nm_per_μm": 0, "efficiency_of_an_ideal_solar_cell_0.5_μm_thick_by_direct_absorption_percent": 0.0}, "ground_state": {"method": "r²SCAN+rVV10", "program": "our DFT code", "energy_above_hull_meV_per_atom": 0, "magnetic_order_without_4f_moments": "none"}, "notes_on_the_results": {"notes": ["Every transition is moved up by 0.88 eV, which makes the least direct gap 4.85 eV, as in HSE06. The band gap in HSE06 is 4.53 eV, and without phonons nothing is absorbed between the two.", "The transition across r²SCAN+rVV10's least direct gap, at L, is weak: its Kane energy 2|p|²/m is 0.87 eV, as a mean over polarisations. That is summed over the 2 transitions within about 0.03 eV of the lowest. The first transition at that point whose mean Kane energy is 1 eV or more lies 1.26 eV higher.", "Up to 12 eV, the mean ε₂, smoothed by 0.1 eV, has peaks of 6.7 at 6.2 eV, 3.6 at 7.0 eV and 4.0 at 8.0 eV.", "Spin–orbit coupling, which is left out, narrows the least direct gap by an estimated 0.12 eV, and may move the onsets by as much."]}, "run_times": {"this_property": ["Our DFT code, HSE06 single point with band energies (10 atoms, 16 k-points, bands at 4 k-points): 68 s on 16 vCPUs (AMD EPYC).", "Our DFT code, r²SCAN+rVV10 single point with independent-particle optics, 2 runs (10 atoms, 4×4×4 k-mesh): 35 s (1 k-point for the optics, 34 empty bands) and 5.5 min (67 empty bands, k·p interpolation between the k-points) on 4 vCPUs (Intel Xeon).", "Together these used 42 vCPU-minutes."]}}